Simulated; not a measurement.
{"title": "On ScF₃(100) at its fivefold site, one Sc atom takes 1 OCH₃ in exchange for the surface's halide", "sort": "ligand exchange", "process": "A model of a step in thermal atomic layer etching. Materials and reagents are varied systematically, so this pair needn't be a known or workable etch.", "surface": "ScF₃(100) at its fivefold site. The reacting atom is one of the top Sc atoms, chosen for its low coordination. It starts with 5 F as neighbours, of which no F is terminal.", "notation": "Each energy is that of its equation's right side less the left, so it's negative where energy is released. What isn't in square brackets is a gas.", "series": [{"series": "On fluorides and fluorinated surfaces, a metal atom takes 1 OCH₃ in exchange for the surface's halide", "what_changes": "the surface", "here": "ScF₃(100) at its fivefold site"}, {"series": "On ScF₃(100) at its fivefold site, one Sc atom takes 1 of an anionic ligand in exchange for the surface's halide", "what_changes": "the ligand", "here": "OCH₃"}, {"series": "On ScF₃(100) at its fivefold site, one Sc atom takes one OCH₃ after another", "what_changes": "their number", "here": 1}], "method": {"slab": "The slab was cut from the crystal, at r²SCAN+rVV10's lattice, as a stoichiometric and nonpolar one whose ending the learned potential PET-MAD chose. Both its sides were relaxed in r²SCAN+rVV10 before its lowest atoms were held. For this record DFT relaxed all but the 35 held atoms of the slab's 120 (Sc₃₀F₉₀), in a periodic cell of 12.72 by 12.72 Å at 90° (1.62 nm²) that is 32.5 Å high.", "dft": "Plane-wave PAW DFT in our DFT code, with a cutoff of 570 eV (around which the plane waves fade out), the Γ point alone, Gaussian smearing of 0.02 eV and a dipole correction. Each gas is one molecule in a box, at the same cutoff. Structures were converged on r²SCAN+rVV10's own forces, to 0.03 eV/Å unless a doubt says otherwise, by our optimiser, in which a learned potential only chooses the next point. Each energy is then a single point with a search for lower electronic states, magnetic ones included. The values in HSE06-D3(BJ), rev-vdW-DF2, RPBE and ωB97M-V are such single points on r²SCAN+rVV10's structures, and not those methods' own minima or saddles. RPBE has no dispersion term, so can put a state that dispersion binds, as it does a large adsorbed molecule, far too high.", "search": "Each changed surface was searched with the potential PET-MAD-S 1.6, learned from r²SCAN without spin, with D3(BJ) added, in 144 to 528 relaxations from random starts, short hot dynamics, ligands placed anew and hops of anions. Only forms in which every ligand is whole and bonded to the reacting atom, and no other metal atom has moved by over 1.6 Å, were counted. Those counts include a deeper search, from new starts and with more moves of anions, for the surface without its Sc atom and 3 F. The vacancy was also searched without the limit on moves. More starts were then made from these states' forms and their relatives' (with other ligands, or more or fewer, on this slab or a like one), and most were first relaxed and ranked with a second learned potential. Such a start led DFT to the given form of [the surface without its Sc atom and 3 F] and [the surface without its Sc atom and 3 F, with its other metal atoms free to change sites]. This record's counts and times leave out that ranking, and the starts that weren't kept. Molecules' shapes and spins were searched with the learned potential OrbMol-v2. DFT relaxed the lowest one or few of each, and its own lowest is given. A lower form may exist.", "crystal": "The bulk crystal is ScF₃ in the space group Pm-3m, relaxed in r²SCAN+rVV10, with a 5×5×5 mesh of k-points."}, "known_errors": ["This sort missed our check against the temperatures at which chlorosilanes and TiCl₄ begin to etch fluoride powders, which tests only an order. Over 17 cases, the energy of an atom's whole removal from one flat face in r²SCAN+rVV10 put 28 of 38 like pairs (74%) in the measured order, where the mark was 75% and chance gives 50%. Those cases rest on seven slabs, and no other ligand or sort of surface was tested.", "A search with twice the effort and another seed led DFT to a form of one of the changed surfaces over 0.1 eV lower in 11 of 46 repeated cases (by up to 1.33 eV). Those repeats were made without any deeper search. On halides, slabs with 1.5 to 2.1 times the atoms changed 12 cases' energies by 0.076 eV on average (2.1% of their mean size), and by at most 0.22. VASP, on the same structures and where it found the same total moments, changed 26 cases' energies by 0.035 eV on average (1.3% of their mean size), and by at most 0.18. A finer k-mesh changed 24 cases' energies by 0.007 eV on average (0.2% of their mean size), and by at most 0.08.", "With two or more ligands on the atom, one search alone can miss a far lower form. ", "Molecules and crystals passed our check of the changes between like cases, against measured or tabulated enthalpies, which include the vibrations that these energies lack. r²SCAN+rVV10's mean errors, with their shares of the enthalpies' mean size, were 0.17 eV (5%) for 19 sublimations of halides, 0.10 eV (9%) for 13 gaseous dimers and adducts, 0.31 eV (33%) for 9 gas reactions that each exchange two to four F for Cl (half of it from InF₃ alone) and 0.33 eV (35%) for 4 reactions that form gaseous acetylacetonates. In the first two groups its values mostly lie above the enthalpies. On r²SCAN+rVV10's structures the four shares were 4, 8, 50 and 52% in HSE06-D3(BJ); 11, 10, 39 and 46% in rev-vdW-DF2; 43, 42, 41 and 53% in RPBE; 4, 5, 35 and 24% in ωB97M-V.", "Energies are electronic ones, extrapolated to no smearing, with no zero-point, thermal or entropy terms and no spin–orbit coupling. They hold for this slab and coverage, and the slab's size wasn't varied for this case.", "These are differences between minima. No barrier was calculated, nor any decomposition of the ligands, and each gas is the one written molecule, though some would condense or form larger ones."], "doubts": ["Some of these results are doubtful; see the notes after them."], "values": [{"quantity": "energy to take up the last ligand from its acid", "definition": "[the starting surface] + CH₃OH → [the surface with 1 OCH₃ on its Sc atom and 1 F fewer] + HF", "eV": {"r²SCAN+rVV10": 0.32, "HSE06-D3(BJ)": 0.41, "rev-vdW-DF2": 0.34, "RPBE": 0.67, "ωB97M-V": 0.27}, "agreement": "The 4 methods with dispersion agree on the sign, and span 0.14 eV, or 44% of r²SCAN+rVV10's value. RPBE, without dispersion, has the same sign as r²SCAN+rVV10."}, {"quantity": "energy for the atom to leave with its ligands", "definition": "[the surface with 1 OCH₃ on its Sc atom and 1 F fewer] → [the surface without its Sc atom and 3 F] + ScF₂(OCH₃)", "eV": {"r²SCAN+rVV10": 5.22, "HSE06-D3(BJ)": 5.58, "rev-vdW-DF2": 4.91, "RPBE": 4.42, "ωB97M-V": 5.3}, "agreement": "The 4 methods with dispersion agree on the sign, and span 0.67 eV, or 13% of r²SCAN+rVV10's value. RPBE, without dispersion, has the same sign as r²SCAN+rVV10."}, {"quantity": "energy for the atom to leave as its plain halide", "definition": "[the starting surface] → [the surface without its Sc atom and 3 F] + ScF₃", "eV": {"r²SCAN+rVV10": 5.04, "HSE06-D3(BJ)": 5.53, "rev-vdW-DF2": 4.78, "RPBE": 4.57, "ωB97M-V": 5.09}, "agreement": "The 4 methods with dispersion agree on the sign, and span 0.75 eV, or 15% of r²SCAN+rVV10's value. RPBE, without dispersion, has the same sign as r²SCAN+rVV10."}, {"quantity": "energy of the whole removal from this site", "definition": "[the starting surface] + CH₃OH → [the surface without its Sc atom and 3 F] + ScF₂(OCH₃) + HF", "eV": {"r²SCAN+rVV10": 5.54, "HSE06-D3(BJ)": 5.99, "rev-vdW-DF2": 5.24, "RPBE": 5.09, "ωB97M-V": 5.57}, "agreement": "The 4 methods with dispersion agree on the sign, and span 0.75 eV, or 14% of r²SCAN+rVV10's value. RPBE, without dispersion, has the same sign as r²SCAN+rVV10."}, {"quantity": "energy of the vacancy's healing", "definition": "[the surface without its Sc atom and 3 F] → [the surface without its Sc atom and 3 F, with its other metal atoms free to change sites]", "eV": {"r²SCAN+rVV10": -0.47, "HSE06-D3(BJ)": -0.46, "rev-vdW-DF2": -0.44, "ωB97M-V": -0.5}}, {"quantity": "energy of the whole removal from the bulk crystal", "definition": "[one Sc atom's share of the bulk crystal] + CH₃OH → ScF₂(OCH₃) + HF", "eV": {"r²SCAN+rVV10": 4.26, "HSE06-D3(BJ)": 4.16, "rev-vdW-DF2": 3.73, "RPBE": 3.0, "ωB97M-V": 4.27}, "agreement": "The 4 methods with dispersion agree on the sign, and span 0.54 eV, or 13% of r²SCAN+rVV10's value. RPBE, without dispersion, has the same sign as r²SCAN+rVV10."}, {"quantity": "energy to take up the last ligand from another reagent", "definition": "[the starting surface] + Si(CH₃)₃(OCH₃) → [the surface with 1 OCH₃ on its Sc atom and 1 F fewer] + SiF(CH₃)₃", "eV": {"r²SCAN+rVV10": -0.23, "HSE06-D3(BJ)": -0.1, "rev-vdW-DF2": -0.16, "RPBE": 0.05, "ωB97M-V": -0.25}, "agreement": "The 4 methods with dispersion agree on the sign, and span 0.15 eV, or 65% of r²SCAN+rVV10's value. RPBE, without dispersion, has the opposite sign to r²SCAN+rVV10."}, {"quantity": "energy of the whole removal from this site by that reagent", "definition": "[the starting surface] + Si(CH₃)₃(OCH₃) → [the surface without its Sc atom and 3 F] + ScF₂(OCH₃) + SiF(CH₃)₃", "eV": {"r²SCAN+rVV10": 4.99, "HSE06-D3(BJ)": 5.48, "rev-vdW-DF2": 4.74, "RPBE": 4.48, "ωB97M-V": 5.05}, "agreement": "The 4 methods with dispersion agree on the sign, and span 0.74 eV, or 15% of r²SCAN+rVV10's value. RPBE, without dispersion, has the same sign as r²SCAN+rVV10."}], "notes": ["The energies of leaving and removal are to the vacancy at the atom's own site. Adding the energy of healing gives them once its neighbours have moved. The healed form includes a wider rearrangement of the slab."], "states": {"about": "All of these are r²SCAN+rVV10's, unless a key names another method. An atom's number is its place in the cell, and a bonded neighbour is any atom within about 1.3 times the sum of the covalent radii. A slab's gap and edges are those of the whole thin slab at its k-points, surface states and underside included, so they aren't the material's own. Where a molecule has no bound empty level, its LUMO is a state of its box. The dipole is the whole cell's, and is positive where its positive end is on top. Numbers differ from state to state. Positions are those of the reacting atom, its ligands and their bonded neighbours, or of the atoms around a vacancy, with the vacuum along +z.", "each": [{"state": "the starting surface", "formula": "Sc₃₀F₉₀", "bonded_neighbours_Å": {"Sc23": "F70 1.92, F97 1.98, F98 1.99, F99 1.99, F92 1.99"}, "bonds_that_tie_it_to_the_surface_Å": {"Sc23": [1.92, 1.98, 1.99, 1.99, 1.99]}, "bader_charges_e": {"Sc23": 2.27}, "gap_eV": {"r²SCAN+rVV10": 5.96, "HSE06-D3(BJ)": 7.66}, "band_edges_from_the_vacuum_eV": {"r²SCAN+rVV10": {"highest_filled": -10.08, "lowest_empty": -4.12}, "HSE06-D3(BJ)": {"highest_filled": -11.18, "lowest_empty": -3.52}}, "dipole_e_Å": 0.01, "positions_Å": "Sc23 8.91 1.27 15.91; F70 8.82 1.41 13.99; F92 10.78 0.63 16.08; F97 9.55 3.12 16.28; F98 7.06 1.87 16.30; F99 8.31 -0.61 16.11"}, {"state": "the surface with 1 OCH₃ on its Sc atom and 1 F fewer", "formula": "Sc₃₀CH₃OF₈₉", "other_starts_relaxed_by_dft_lie_higher_by_eV": [0.09, 0.09, 0.14], "bonded_neighbours_Å": {"Sc23": "F70 1.99, F97 2.00, F99 2.02, F98 2.10, F92 2.10, O120 2.15"}, "bonds_that_tie_it_to_the_surface_Å": {"Sc23": [1.99, 2.0, 2.02, 2.1, 2.1]}, "ligands'_bonds_to_metal_atoms_Å": ["OCH₃: O120–Sc23 2.15, O120–Sc30 2.07"], "rise_from_its_starting_place_Å": -0.03, "bader_charges_e": {"Sc23": 2.26, "O120": -1.23, "sum over the ligands": -0.65}, "gap_eV": {"r²SCAN+rVV10": 4.57, "HSE06-D3(BJ)": 6.05}, "band_edges_from_the_vacuum_eV": {"r²SCAN+rVV10": {"highest_filled": -8.07, "lowest_empty": -3.5}, "HSE06-D3(BJ)": {"highest_filled": -8.92, "lowest_empty": -2.87}}, "dipole_e_Å": 0.56, "positions_Å": "Sc23 9.24 1.23 15.88; Sc30 12.47 0.14 16.04; F70 8.70 1.44 13.97; F92 11.08 1.02 14.88; F97 9.68 3.15 16.25; F98 7.27 1.83 16.30; F99 8.45 -0.63 15.93; O120 10.78 0.48 17.18; C121 10.52 -0.11 18.45; H122 11.33 -0.78 18.74; H123 10.43 0.66 19.21; H124 9.60 -0.70 18.42"}, {"state": "CH₃OH", "formula": "CH₄O", "bonded_neighbours_Å": {"H1": "O2 0.96"}, "bader_charges_e": {"H1": 0.56, "O2": -1.11}}, {"state": "HF", "formula": "HF", "bonded_neighbours_Å": {"H1": "F2 0.92"}, "bader_charges_e": {"H1": 0.72, "F2": -0.72}}, {"state": "the surface without its Sc atom and 3 F", "formula": "Sc₂₉F₈₇", "other_starts_relaxed_by_dft_lie_higher_by_eV": [0.4, 0.5, 0.62, 0.79], "bonded_neighbours_Å": {"Sc13": "F39 1.91, F69 2.00, F68 2.00, F70 2.00, F61 2.01", "Sc25": "F100 1.99, F109 2.03, F77 2.04, F90 2.04, F99 2.08, F101 2.21", "Sc23": "F97 2.00, F108 2.01, F95 2.02, F71 2.03, F92 2.11, F96 2.16", "Sc24": "F74 1.98, F98 2.00, F94 2.00, F108 2.13, F97 2.13, F99 2.14", "Sc28": "F86 2.00, F105 2.01, F106 2.03, F89 2.04, F109 2.11, F100 2.14", "F95": "Sc23 2.02, Sc22 2.11", "F90": "Sc25 2.04, Sc29 2.09"}, "gap_eV": {"r²SCAN+rVV10": 5.6, "HSE06-D3(BJ)": 7.32}, "dipole_e_Å": 0.18, "positions_Å": "Sc13 8.92 1.25 11.89; Sc23 7.74 -3.77 15.88; Sc24 6.18 -6.68 15.83; Sc25 3.96 2.60 15.89; Sc28 1.01 4.07 15.81; F90 2.55 1.25 15.30; F95 9.05 -5.18 15.27"}, {"state": "ScF₂(OCH₃)", "formula": "ScCH₃OF₂", "bonded_neighbours_Å": {"Sc1": "O4 1.85, F2 1.86, F3 1.86"}, "bader_charges_e": {"Sc1": 2.12, "F2": -0.74, "F3": -0.74, "O4": -1.26}, "homo_lumo_gap_eV": {"r²SCAN+rVV10": 4.44, "HSE06-D3(BJ)": 5.45}, "positions_Å": "Sc1 7.60 7.45 8.10; F2 8.20 7.17 6.37; F3 6.26 6.36 8.79; O4 8.33 8.80 9.14; C5 8.88 9.82 9.92; H6 9.74 9.44 10.49; H7 9.23 10.64 9.29; H8 8.15 10.20 10.63"}, {"state": "ScF₃", "formula": "ScF₃", "bonded_neighbours_Å": {"Sc1": "F3 1.84, F4 1.84, F2 1.84"}, "bader_charges_e": {"Sc1": 2.16, "F4": -0.72}}, {"state": "the surface without its Sc atom and 3 F, with its other metal atoms free to change sites", "formula": "Sc₂₉F₈₇", "other_starts_relaxed_by_dft_lie_higher_by_eV": [0.77, 0.79, 0.99, 1.0, 1.0, 1.1, 1.26], "bonded_neighbours_Å": {"Sc29": "F69 1.92, F96 1.96, F97 2.02, F91 2.02, F95 2.12", "F95": "Sc22 2.11, Sc29 2.12", "F69": "Sc29 1.92, Sc13 2.10", "F97": "Sc29 2.02, Sc23 2.17", "F96": "Sc29 1.96, Sc25 2.12", "F91": "Sc29 2.02, Sc26 2.12", "Sc26": "F81 1.95, F103 2.03, F104 2.04, F98 2.08, F109 2.09, F91 2.12", "Sc21": "F63 1.96, F105 2.04, F93 2.07, F107 2.10, F108 2.10, F92 2.10"}, "gap_eV": {"r²SCAN+rVV10": 5.53, "HSE06-D3(BJ)": 7.13}, "dipole_e_Å": 1.14}, {"state": "Si(CH₃)₃(OCH₃)", "formula": "SiC₄H₁₂O", "bonded_neighbours_Å": {"Si1": "O14 1.65, C6 1.86, C10 1.87, C2 1.87"}, "bader_charges_e": {"Si1": 3.05, "C10": -0.73, "O14": -1.42}}, {"state": "SiF(CH₃)₃", "formula": "SiC₃H₉F", "bonded_neighbours_Å": {"Si1": "F2 1.61, C11 1.86, C3 1.86, C7 1.86"}, "bader_charges_e": {"Si1": 3.06, "F2": -0.88, "C11": -0.75}}]}, "notes_on_the_results": {"doubts": ["In the surface without its Sc atom and 3 F, 3 atoms that lay over 6 Å from the site have moved by over 0.9 Å, so its energy includes a wider rearrangement, and may depend on the cell.", "Against the bulk crystal the vacancy costs 1.28 eV in r²SCAN+rVV10 but 1.83 in HSE06-D3(BJ), so its form may be peculiar to the former."]}, "run_times": ["r²SCAN+rVV10 relaxation in our DFT code, with the learned potential PET-MAD choosing the steps, 19 runs (116 to 124 atoms): 44 to 521 s each on 16 vCPUs (AMD EPYC, AMD EPYC 9755, Intel Xeon).", "r²SCAN+rVV10 single point in our DFT code, with a search for lower electronic states, 19 runs (116 to 124 atoms): 87 to 575 s each on 16 vCPUs (AMD EPYC, AMD EPYC 9755, Intel Xeon).", "search for low forms with the learned potential PET-MAD and D3(BJ), 3 runs (116 to 124 atoms): 1,118 to 2,608 s each on 16 vCPUs (Intel Xeon).", "search for low forms with the learned potential PET-MAD and D3(BJ), 3 runs (116 to 120 atoms): 1,536 to 3,007 s each on 32 vCPUs (AMD EPYC).", "rev-vdW-DF2 single point in our DFT code, with a search for lower electronic states, 4 runs (116 to 124 atoms): 55 to 214 s each on 16 vCPUs (AMD EPYC, AMD EPYC 9755, Intel Xeon).", "RPBE single point in our DFT code, with a search for lower electronic states, 4 runs (116 to 124 atoms): 38 to 154 s each on 16 vCPUs (AMD EPYC, AMD EPYC 9755, Intel Xeon).", "HSE06-D3(BJ) single point in our DFT code, with a search for lower electronic states, 3 runs (116 to 120 atoms): 18 to 24 s each on one H100.", "ωB97M-V single point in our DFT code, with a search for lower electronic states (120 atoms): 54 s on one H200.", "HSE06-D3(BJ) single point in our DFT code, with a search for lower electronic states (124 atoms): 606 s on 16 vCPUs (AMD EPYC).", "a run of our DFT code that needed more memory (124 atoms): 2,164 s on 16 vCPUs (AMD EPYC).", "ωB97M-V single point in our DFT code, with a search for lower electronic states, 3 runs (116 to 124 atoms): 52 to 67 s each on one H100.", "search for a molecule's low forms with the learned potential OrbMol-v2, 6 runs (2 to 18 atoms): 9 to 34 s each on 8 vCPUs (AMD EPYC, Intel Xeon).", "r²SCAN+rVV10 relaxation of a molecule in our DFT code, with the learned potential OrbMol-v2 choosing the steps, 6 runs (2 to 18 atoms): 12 to 33 s each on 16 vCPUs (AMD EPYC).", "r²SCAN+rVV10 single point of a molecule in our DFT code, with a search for lower electronic states, 6 runs (2 to 18 atoms): 32 to 143 s each on 8 vCPUs (AMD EPYC, Intel Xeon).", "rev-vdW-DF2 single point of a molecule in our DFT code, with a search for lower electronic states, 6 runs (2 to 18 atoms): 18 to 42 s each on 8 vCPUs (AMD EPYC).", "RPBE single point of a molecule in our DFT code, with a search for lower electronic states, 6 runs (2 to 18 atoms): 9 to 26 s each on 8 vCPUs (AMD EPYC).", "HSE06-D3(BJ) single point of a molecule in our DFT code, with a search for lower electronic states, 4 runs (2 to 14 atoms): 19 to 38 s each on 8 vCPUs (AMD EPYC).", "ωB97M-V single point of a molecule in our DFT code, with a search for lower electronic states, 3 runs (2 to 6 atoms): 60 to 80 s each on 8 vCPUs (AMD EPYC).", "HSE06-D3(BJ) single point of a molecule in our DFT code, with a search for lower electronic states (8 atoms): 71 s on 16 vCPUs (Intel Xeon).", "ωB97M-V single point of a molecule in our DFT code, with a search for lower electronic states (8 atoms): 127 s on 16 vCPUs (Intel Xeon).", "HSE06-D3(BJ) single point of a molecule in our DFT code, with a search for lower electronic states (18 atoms): 10 s on one H200.", "ωB97M-V single point of a molecule in our DFT code, with a search for lower electronic states, 2 runs (14 to 18 atoms): 18 to 20 s each on one H200.", "a run of our DFT code that needed more memory (14 atoms): 55 s on 8 vCPUs (AMD EPYC).", "r²SCAN+rVV10 single point of the bulk crystal in our DFT code, with a search for lower electronic states (4 atoms): 5 s on 16 vCPUs (AMD EPYC).", "rev-vdW-DF2 single point of the bulk crystal in our DFT code, with a search for lower electronic states (4 atoms): 4 s on 16 vCPUs (AMD EPYC).", "RPBE single point of the bulk crystal in our DFT code, with a search for lower electronic states (4 atoms): 5 s on 16 vCPUs (AMD EPYC).", "HSE06-D3(BJ) single point of the bulk crystal in our DFT code, with a search for lower electronic states (4 atoms): 13 s on one H200.", "ωB97M-V single point of the bulk crystal in our DFT code, with a search for lower electronic states (4 atoms): 16 s on one H200."]}